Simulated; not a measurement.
{"series": "Interstitial F at the dislocations of GaP", "what_changes": "the dislocation", "about": "These values are gathered from the members' own records, and the series may have further members that aren't given here. A pair of members is compared in the methods that have both. The methods disagree on it if two put it in opposite orders, each by more than any stated margin, and it's otherwise too close to tell if one is within that margin. Signs are counted likewise. A percentage is null where the mean size is within the margin. Agreement between methods doesn't show that they're right.", "quantities": [{"quantity": "the binding energy at the best place found, with the Fermi level at mid-gap unless a note says otherwise, in eV (positive for attraction)", "methods_and_checks": ["Plane-wave PAW DFT, on periodic arrays of dislocations 1 to 4 nm apart. r²SCAN relaxed the structures, and the other methods are single points. This kind of calculation missed its small check against measurements. In Si, r²SCAN binds neutral O 44% and neutral B 90% more strongly than measured, and neutral Au 53% more weakly, though measurements average over sites. A weaker check of sites, mostly against images of nitride alloys, passed with 9 of 10: in eight cases in GaN, AlN and diamond (four from one experiment) r²SCAN puts the solute on the observed side of the core, as its size alone would, and in GaN it picks the dislocation that gathers more Al, but not the one that gathers more Mg. Binding energies in other hosts, and the charge levels, are unchecked."], "members": [{"member": "90° Shockley partial (Ga core; double period)", "note": "Its charge is +1 at the core and −1 in the perfect crystal. Its record lists doubts.", "r²SCAN": 1.44, "HSE06": 1.7, "dielectric-dependent r²SCAN hybrid": 1.61}, {"member": "90° Shockley partial (P core; double period)", "note": "Its charge is −1 at the core and −1 in the perfect crystal. In r²SCAN the clean cell would itself take up charge at that Fermi level, so the neutral line isn't the true reference there. Its record lists other doubts.", "r²SCAN": 1.24, "HSE06": 1.25, "dielectric-dependent r²SCAN hybrid": 1.26}, {"member": "30° Shockley partial (Ga core)", "note": "Its charge is +1 at the core and −1 in the perfect crystal. Its record lists doubts.", "r²SCAN": 1.44, "HSE06": 1.67, "dielectric-dependent r²SCAN hybrid": 1.6}, {"member": "30° Shockley partial (P core)", "note": "Its charge is −1 at the core and −1 in the perfect crystal. Its record lists doubts.", "r²SCAN": 1.51, "HSE06": 1.5, "dielectric-dependent r²SCAN hybrid": 1.52}, {"member": "perfect 60° dislocation (Ga core)", "note": "Its charge is −1 at the core and −1 in the perfect crystal. Its record lists doubts.", "r²SCAN": 1.58, "HSE06": 1.57, "dielectric-dependent r²SCAN hybrid": 1.61}, {"member": "perfect 60° dislocation (P core)", "note": "Its charge is +1 at the core and −1 in the perfect crystal. Its record lists doubts.", "r²SCAN": 1.06, "HSE06": 1.32, "dielectric-dependent r²SCAN hybrid": 1.18}, {"member": "Lomer edge dislocation (Ga core)", "note": "Its charge is +1 at the core and −1 in the perfect crystal. Its record lists doubts.", "r²SCAN": 1.62, "HSE06": 1.88, "dielectric-dependent r²SCAN hybrid": 1.78}, {"member": "Lomer edge dislocation (P core)", "note": "Its charge is −1 at the core and −1 in the perfect crystal. Its record lists doubts.", "r²SCAN": 1.54, "HSE06": 1.53, "dielectric-dependent r²SCAN hybrid": 1.58}, {"member": "perfect screw dislocation (glide set)", "note": "Its charge is +1 at the core and −1 in the perfect crystal.", "r²SCAN": 1.8, "HSE06": 2.06, "dielectric-dependent r²SCAN hybrid": 1.96}], "agreement": {"margin": 0.03, "all methods": {"on_each_member's_sign": {"agree": 9, "disagree": 0}, "on_each_pair's_order": {"agree": 26, "disagree": 7, "too_close_to_tell": 3}}, "HSE06 against r²SCAN": {"on_each_member's_sign": {"agree": 9, "disagree": 0}, "on_each_pair's_order": {"agree": 27, "disagree": 7, "too_close_to_tell": 2}, "mean_difference": 0.139, "mean_absolute_difference_as_percent_of_the_mean_size": 9.9, "mean_absolute_difference_in_changes_between_members_as_percent_of_their_mean_size": 59.8}, "dielectric-dependent r²SCAN hybrid against r²SCAN": {"on_each_member's_sign": {"agree": 9, "disagree": 0}, "on_each_pair's_order": {"agree": 27, "disagree": 2, "too_close_to_tell": 7}, "mean_difference": 0.0967, "mean_absolute_difference_as_percent_of_the_mean_size": 6.6, "mean_absolute_difference_in_changes_between_members_as_percent_of_their_mean_size": 32.1}}}]}